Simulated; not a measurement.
{"series": "Loss of X from FeX2 as a radical, in the gas", "what_changes": "the ligand X", "about": "These values are gathered from the members' own records, and the series may have further members that aren't given here. A pair of members is compared in the methods that have both. The methods disagree on it if two put it in opposite orders, each by more than any stated margin, and it's otherwise too close to tell if one is within that margin. Signs are counted likewise. A percentage is null where the mean size is within the margin. Agreement between methods doesn't show that they're right.", "quantities": [{"quantity": "the reaction's enthalpy at 298 K, in kJ/mol", "methods_and_checks": ["Single points, in Gaussian bases, on PBE0-D3(BJ) structures, with shared vibrational and spin–orbit terms. CCSD(T) is in a triple-zeta basis, with MP2's correction to quadruple zeta. A member may never have been made. The check that follows covers only the members that are marked as within it. On 30 measured transition metals' bond enthalpies (nearly all to F, Cl or methyl, and none of them to Zr or Hf), ωB97M-V is off by a mean of 18 kJ/mol (4.8%), and passes the marks that were set beforehand."], "members": [{"member": "FeCp2 (X = Cp)", "note": "ωB97M-V's reaction energy is 67 kJ/mol below CCSD(T)'s 509 (both electronic), so the main value is unsure. In ωB97M-V the quartet of FeCp is only 7 kJ/mol higher, which is too little to be sure of its spin. CCSD(T) is unsure for FeCp2, whose T1 diagnostic is 0.045. Its own record has more doubts.", "ωB97M-V": 421.0, "PBE0-D3(BJ)": 383.6, "r²SCAN-D4": 451.3, "ωB97M(2)": 619.9, "CCSD(T)": 487.9}, {"member": "Fe(MeCp)2 (X = MeCp, methylcyclopentadienyl)", "note": "ωB97M-V's reaction energy is 71 kJ/mol below CCSD(T)'s 508 (both electronic), so the main value is unsure. In ωB97M-V the quartet of Fe(MeCp) is only 10 kJ/mol higher, which is too little to be sure of its spin. CCSD(T) is unsure for Fe(MeCp)2, whose T1 diagnostic is 0.041. Its own record has more doubts.", "ωB97M-V": 420.6, "PBE0-D3(BJ)": 381.0, "r²SCAN-D4": 447.9, "ωB97M(2)": 623.8, "CCSD(T)": 492.1}, {"member": "Fe(EtCp)2 (X = EtCp, ethylcyclopentadienyl)", "note": "ωB97M-V's reaction energy is 71 kJ/mol below CCSD(T)'s 509 (both electronic), so the main value is unsure. In ωB97M-V the quartet of Fe(EtCp) is only 9 kJ/mol higher, which is too little to be sure of its spin. Its own record has more doubts.", "ωB97M-V": 422.4, "PBE0-D3(BJ)": 381.3, "r²SCAN-D4": 447.4, "ωB97M(2)": 624.3, "CCSD(T)": 493.1}, {"member": "Fe(iPrCp)2 (X = iPrCp, isopropylcyclopentadienyl)", "note": "ωB97M-V's reaction energy is 70 kJ/mol below CCSD(T)'s 514 (both electronic), so the main value is unsure. In ωB97M-V the quartet of Fe(iPrCp) is only 9 kJ/mol higher, which is too little to be sure of its spin. Its own record has more doubts.", "ωB97M-V": 427.9, "PBE0-D3(BJ)": 385.3, "r²SCAN-D4": 451.2, "ωB97M(2)": 629.9, "CCSD(T)": 498.1}, {"member": "Fe(C5Me5)2 (X = C5Me5, pentamethylcyclopentadienyl)", "note": "Without the double hybrid the functionals' values of the reaction energy still span 64 kJ/mol, and no CCSD(T) decides between them. Its own record has more doubts.", "ωB97M-V": 444.0, "PBE0-D3(BJ)": 393.5, "r²SCAN-D4": 457.0, "ωB97M(2)": 657.8}, {"member": "Fe(allyl)2 (X = allyl, allyl)", "note": "ωB97M-V's reaction energy is 48 kJ/mol below CCSD(T)'s 374 (both electronic), so the main value is unsure. The methods disagree on the spin of Fe(allyl): the sextet is lower in PBE0-D3(BJ) and r²SCAN-D4. Every value is for the quartet. CCSD(T) is unsure for Fe(allyl)2, whose T1 diagnostic is 0.048. CCSD(T) is unsure for Fe(allyl), whose T1 diagnostic is 0.078. The DFT code warned of allyl in CCSD(T) (reference not lowest), so that method's value is less sure. Its own record has more doubts.", "ωB97M-V": 314.2, "PBE0-D3(BJ)": 316.6, "r²SCAN-D4": 344.3, "ωB97M(2)": 384.4, "CCSD(T)": 362.0}, {"member": "FeF2 (X = F)", "note": "It's within the check. In ωB97M-V the broken-symmetry quartet (a mixture of spins, with ⟨S²⟩ = 4.41 in ωB97M-V) of FeF is only 2 kJ/mol higher, which is too little to be sure of its spin.", "ωB97M-V": 564.1, "PBE0-D3(BJ)": 542.4, "r²SCAN-D4": 559.0, "ωB97M(2)": 551.3, "CCSD(T)": 558.6}, {"member": "FeCl2 (X = Cl)", "note": "It's within the check. ωB97M-V's reaction energy is 35 kJ/mol below CCSD(T)'s 496 (both electronic), so the main value is unsure. In ωB97M-V, FeCl is a mixture of spins (⟨S²⟩ is 4.06, against 3.75 for a pure quartet), and its energy isn't corrected for that. The methods disagree on the spin of FeCl: the sextet is lower in PBE0-D3(BJ) and r²SCAN-D4 and ωB97M(2). Every value is for the quartet. CCSD(T) is unsure for FeCl, whose T1 diagnostic is 0.131.", "ωB97M-V": 454.5, "PBE0-D3(BJ)": 470.2, "r²SCAN-D4": 471.4, "ωB97M(2)": 456.6, "CCSD(T)": 489.7}, {"member": "FeBr2 (X = Br)", "note": "It's within the check. ωB97M-V's reaction energy is 50 kJ/mol below CCSD(T)'s 449 (both electronic), so the main value is unsure. The methods disagree on the spin of FeBr: the sextet is lower in PBE0-D3(BJ) and r²SCAN-D4. Every value is for the quartet. CCSD(T) is unsure for FeBr, whose T1 diagnostic is 0.105.", "ωB97M-V": 381.6, "PBE0-D3(BJ)": 407.5, "r²SCAN-D4": 408.9, "ωB97M(2)": 395.2, "CCSD(T)": 431.7}, {"member": "FeI2 (X = I)", "note": "It's within the check. ωB97M-V's reaction energy is 54 kJ/mol below CCSD(T)'s 389 (both electronic), so the main value is unsure. The methods disagree on the spin of FeI: the sextet is lower in PBE0-D3(BJ). Every value is for the quartet. CCSD(T) is unsure for FeI, whose T1 diagnostic is 0.091.", "ωB97M-V": 301.5, "PBE0-D3(BJ)": 332.1, "r²SCAN-D4": 329.9, "ωB97M(2)": 319.7, "CCSD(T)": 355.1}, {"member": "Fe(OAc)2 (X = OAc, acetato)", "note": "In ωB97M-V the broken-symmetry quartet (a mixture of spins, with ⟨S²⟩ = 4.08 in ωB97M-V) of Fe(OAc) is only 10 kJ/mol higher, which is too little to be sure of its spin. The DFT code warned of Fe(OAc)2 in CCSD(T) (other roots), so that method's value is less sure. The DFT code warned of OAc in CCSD(T) (other roots, reference not lowest), so that method's value is less sure.", "ωB97M-V": 493.5, "PBE0-D3(BJ)": 454.8, "r²SCAN-D4": 437.4, "ωB97M(2)": 476.8, "CCSD(T)": 485.0}, {"member": "Fe(acac)2 (X = acac, acetylacetonato)", "note": "In ωB97M-V, Fe(acac) is a mixture of spins (⟨S²⟩ is 4.05, against 3.75 for a pure quartet), and its energy isn't corrected for that. The methods disagree on the spin of Fe(acac): the sextet is lower in PBE0-D3(BJ) and r²SCAN-D4 and ωB97M(2). Every value is for the quartet.", "ωB97M-V": 471.3, "PBE0-D3(BJ)": 486.5, "r²SCAN-D4": 491.0, "ωB97M(2)": 476.2}, {"member": "Fe(tfac)2 (X = tfac, trifluoroacetylacetonato)", "note": "The methods disagree on the spin of Fe(tfac): the sextet is lower in PBE0-D3(BJ) and r²SCAN-D4 and ωB97M(2). Every value is for the quartet.", "ωB97M-V": 482.3, "PBE0-D3(BJ)": 500.1, "r²SCAN-D4": 507.6, "ωB97M(2)": 487.8}, {"member": "Fe(hfac)2 (X = hfac, hexafluoroacetylacetonato)", "note": "The methods disagree on the spin of Fe(hfac): the broken-symmetry quartet (a mixture of spins, with ⟨S²⟩ = 4.16 in ωB97M-V) is lower in r²SCAN-D4. Every value is for the sextet.", "ωB97M-V": 506.0, "PBE0-D3(BJ)": 496.4, "r²SCAN-D4": 513.9, "ωB97M(2)": 500.5}, {"member": "Fe(thd)2 (X = thd, 2,2,6,6-tetramethyl-3,5-heptanedionato)", "note": "In ωB97M-V the broken-symmetry quartet (a mixture of spins, with ⟨S²⟩ = 4.07 in ωB97M-V) of Fe(thd) is only 1 kJ/mol higher, which is too little to be sure of its spin.", "ωB97M-V": 485.9, "PBE0-D3(BJ)": 474.6, "r²SCAN-D4": 486.1, "ωB97M(2)": 480.8}, {"member": "Fe(acnac)2 (X = acnac, 4-methylamino-3-penten-2-onato)", "note": "The methods disagree on the spin of Fe(acnac): the sextet is lower in PBE0-D3(BJ) and r²SCAN-D4. Every value is for the quartet.", "ωB97M-V": 448.0, "PBE0-D3(BJ)": 461.6, "r²SCAN-D4": 461.8, "ωB97M(2)": 453.1}, {"member": "Fe(nacnac)2 (X = nacnac, N,N'-dimethyl-2,4-pentanediiminato)", "note": "The methods disagree on the spin of Fe(nacnac)2: the triplet is lower in ωB97M(2). Every value is for the quintet. The methods disagree on the spin of Fe(nacnac): the sextet is lower in PBE0-D3(BJ). Every value is for the quartet.", "ωB97M-V": 429.9, "PBE0-D3(BJ)": 445.5, "r²SCAN-D4": 442.9, "ωB97M(2)": 436.9}, {"member": "Fe(Me-amd)2 (X = Me-amd, N,N'-dimethylacetamidinato)", "note": "The methods disagree on the spin of Fe(Me-amd)2: the triplet is lower in ωB97M(2). Every value is for the quintet. In ωB97M-V the broken-symmetry quartet (a mixture of spins, with ⟨S²⟩ = 4.13 in ωB97M-V) of Fe(Me-amd) is only 3 kJ/mol higher, which is too little to be sure of its spin.", "ωB97M-V": 408.3, "PBE0-D3(BJ)": 384.5, "r²SCAN-D4": 378.2, "ωB97M(2)": 405.9}, {"member": "Fe(iPr-fmd)2 (X = iPr-fmd, N,N'-diisopropylformamidinato)", "note": "In ωB97M-V, Fe(iPr-fmd) is a mixture of spins (⟨S²⟩ is 4.07, against 3.75 for a pure quartet), and its energy isn't corrected for that. The methods disagree on the spin of Fe(iPr-fmd): the sextet is lower in PBE0-D3(BJ) and r²SCAN-D4 and ωB97M(2). Every value is for the quartet.", "ωB97M-V": 422.9, "PBE0-D3(BJ)": 429.0, "r²SCAN-D4": 413.2, "ωB97M(2)": 430.6}, {"member": "Fe(iPr-amd)2 (X = iPr-amd, N,N'-diisopropylacetamidinato)", "note": "In ωB97M-V the broken-symmetry quartet (a mixture of spins, with ⟨S²⟩ = 4.11 in ωB97M-V) of Fe(iPr-amd) is only 0 kJ/mol higher, which is too little to be sure of its spin.", "ωB97M-V": 428.5, "PBE0-D3(BJ)": 405.3, "r²SCAN-D4": 399.4, "ωB97M(2)": 423.5}, {"member": "Fe(guan)2 (X = guan, N,N'-diisopropyl-2-dimethylamidoguanidinato)", "note": "In ωB97M-V the broken-symmetry quartet (a mixture of spins, with ⟨S²⟩ = 4.14 in ωB97M-V) of Fe(guan) is only 5 kJ/mol higher, which is too little to be sure of its spin.", "ωB97M-V": 428.8, "PBE0-D3(BJ)": 402.5, "r²SCAN-D4": 395.9, "ωB97M(2)": 418.8}, {"member": "Fe(triaz)2 (X = triaz, 1,3-diisopropyltriazenido)", "note": "The methods disagree on the spin of Fe(triaz): the sextet is lower in PBE0-D3(BJ) and r²SCAN-D4 and ωB97M(2). Every value is for the quartet.", "ωB97M-V": 408.2, "PBE0-D3(BJ)": 405.7, "r²SCAN-D4": 382.9, "ωB97M(2)": 415.2}, {"member": "Fe(dmae)2 (X = dmae, 2-dimethylaminoethoxo)", "note": "Without the double hybrid the functionals' values of the reaction energy still span 47 kJ/mol, and no CCSD(T) decides between them. The methods disagree on the spin of Fe(dmae)2: the triplet is lower in ωB97M(2). Every value is for the quintet.", "ωB97M-V": 469.4, "PBE0-D3(BJ)": 429.3, "r²SCAN-D4": 422.1, "ωB97M(2)": 462.9}, {"member": "Fe(dmap)2 (X = dmap, 1-dimethylamino-2-propoxo)", "note": "Without the double hybrid the functionals' values of the reaction energy still span 48 kJ/mol, and no CCSD(T) decides between them. The methods disagree on the spin of Fe(dmap)2: the triplet is lower in ωB97M(2). Every value is for the quintet.", "ωB97M-V": 474.1, "PBE0-D3(BJ)": 434.1, "r²SCAN-D4": 426.4, "ωB97M(2)": 467.5}, {"member": "Fe(dmamp)2 (X = dmamp, 1-dimethylamino-2-methyl-2-propoxo)", "note": "Without the double hybrid the functionals' values of the reaction energy still span 49 kJ/mol, and no CCSD(T) decides between them. The methods disagree on the spin of Fe(dmamp)2: the triplet is lower in ωB97M(2). Every value is for the quintet.", "ωB97M-V": 476.2, "PBE0-D3(BJ)": 434.0, "r²SCAN-D4": 427.5, "ωB97M(2)": 469.9}, {"member": "Fe(mmp)2 (X = mmp, 1-methoxy-2-methyl-2-propoxo)", "ωB97M-V": 460.1, "PBE0-D3(BJ)": 423.3, "r²SCAN-D4": 426.1, "ωB97M(2)": 453.1}, {"member": "Fe(dmp)2 (X = dmp, 3-dimethylaminopropyl)", "note": "The methods disagree on the spin of Fe(dmp)2: the triplet is lower in ωB97M(2). Every value is for the quintet. In ωB97M-V, Fe(dmp) is a mixture of spins (⟨S²⟩ is 4.05, against 3.75 for a pure quartet), and its energy isn't corrected for that. The methods disagree on the spin of Fe(dmp): the sextet is lower in PBE0-D3(BJ). Every value is for the quartet.", "ωB97M-V": 327.8, "PBE0-D3(BJ)": 322.0, "r²SCAN-D4": 297.0, "ωB97M(2)": 327.9}], "agreement": {"margin": 4.0, "all methods": {"on_each_member's_sign": {"agree": 27, "disagree": 0}, "on_each_pair's_order": {"agree": 205, "disagree": 120, "too_close_to_tell": 26}}, "PBE0-D3(BJ) against ωB97M-V": {"on_each_member's_sign": {"agree": 27, "disagree": 0}, "on_each_pair's_order": {"agree": 280, "disagree": 41, "too_close_to_tell": 30}, "mean_difference": -14.5, "mean_absolute_difference_as_percent_of_the_mean_size": 5.7, "mean_absolute_difference_in_changes_between_members_as_percent_of_their_mean_size": 46.7}, "r²SCAN-D4 against ωB97M-V": {"on_each_member's_sign": {"agree": 27, "disagree": 0}, "on_each_pair's_order": {"agree": 265, "disagree": 62, "too_close_to_tell": 24}, "mean_difference": -3.53, "mean_absolute_difference_as_percent_of_the_mean_size": 5.9, "mean_absolute_difference_in_changes_between_members_as_percent_of_their_mean_size": 53.8}, "ωB97M(2) against ωB97M-V": {"on_each_member's_sign": {"agree": 27, "disagree": 0}, "on_each_pair's_order": {"agree": 254, "disagree": 73, "too_close_to_tell": 24}, "mean_difference": 39.9, "mean_absolute_difference_as_percent_of_the_mean_size": 10.6, "mean_absolute_difference_in_changes_between_members_as_percent_of_their_mean_size": 117.5}, "CCSD(T) against ωB97M-V": {"on_each_member's_sign": {"agree": 10, "disagree": 0}, "on_each_pair's_order": {"agree": 33, "disagree": 5, "too_close_to_tell": 7}, "mean_difference": 45.2, "mean_absolute_difference_as_percent_of_the_mean_size": 11.4, "mean_absolute_difference_in_changes_between_members_as_percent_of_their_mean_size": 37.2}}}, {"quantity": "the length of the bond that breaks, in Å", "methods_and_checks": ["Relaxed in PBE0-D3(BJ), in the DFT code. On 33 measured gas-phase bond lengths, PBE0-D3(BJ) is off by a mean of 0.009 Å (0.5%), and passes the marks that were set beforehand."], "members": [{"member": "FeF2 (X = F)", "PBE0-D3(BJ)": 1.748}, {"member": "FeCl2 (X = Cl)", "PBE0-D3(BJ)": 2.129}, {"member": "FeBr2 (X = Br)", "PBE0-D3(BJ)": 2.271}, {"member": "FeI2 (X = I)", "PBE0-D3(BJ)": 2.472}]}]}